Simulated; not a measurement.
{"formula": "Co3Zn5", "space_group": "Cmmm", "property": "magnetic moments under pressure", "method": {"name": "r²SCAN, from cells of slightly less and more volume with the shape and atoms relaxed, at 0 K", "program": "dft", "known_error": "In our tests of r²SCAN on three strongly magnetic metals, the net moment's fall with pressure was within 12% of the measured one in two of them, but three times too small in YFe₂, and in 29 crystals whose d ln m/d ln V was 1 or more, another meta-GGA found no magnetic order in half, and typically differed by a factor of two in the rest."}, "notes": ["The remaining notes are on the crystal's structure and ground state.", "r²SCAN puts the magnetic metals Cr, Fe and Co too low in energy beside many of their compounds, so one that has been made can seem unstable, most of all where that element is among its competing phases.", "r²SCAN can give a metal moments that are too large, or that the real one lacks, and can choose the wrong order."], "structure": {"cell": {"a": 7.292, "b": 7.396, "c": 3.704}, "sites": [["Co", "2a", 0, 0, 0], ["Co", "4j", 0, 0.2541, 0.5], ["Zn", "2b", 0.5, 0, 0], ["Zn", "4e", 0.25, 0.25, 0], ["Zn", "4h", 0.2384, 0, 0.5]], "relaxed_in": "r²SCAN", "starting_structure": "a calculated one from the Alexandria database"}, "values": {"log_moment_slope_with_log_volume": 0.77, "hydrostatic_bulk_modulus_GPa": 133}, "ground_state": {"method": "r²SCAN", "program": "dft", "energy_above_hull_meV_per_atom": 65, "magnetic_order": "ferromagnetic"}, "notes_on_the_results": {"notes": ["With 2% less and more volume (steps of 0.02 in ln V), and the shape and atoms relaxed, in the same magnetic order, the pressure changes by +2.82 and −2.51 GPa, which is a bulk modulus of 133 GPa. Each 1% of volume changes a by 0.31%, b by 0.38% and c by 0.31%.", "The integral of the spin density's size, which is 0.65 μB per atom, changes by −1.46% when squeezed and by +1.61% when stretched, so d ln m/d ln V is 0.77. The net moment changes by −0.049 and +0.062 μB per formula unit."]}, "run_times": {"this_property": ["r²SCAN relaxation in a fixed cell, 8 runs (8 atoms, 900 k-points, spin-polarised): from 16 s (1 step) to 29 s (3 steps) on 16 vCPUs (AMD EPYC), summing to 3.0 min."]}}